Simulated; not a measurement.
{"property": "XPS core-level shifts at a defect", "host": "α-quartz SiO₂", "formula": "SiO2", "space_group": "P3_221", "defect": "C on a site of O next to C on a site of Si", "symbol": "C_O–C_Si(+2)", "charge": 2, "method": "Every value is calculated by DFT, and not measured, in the plane-wave PAW program VASP 6.6.1. The cell has 144 sites, on a lattice from r²SCAN in our DFT code, with one mean-value k-point, a cutoff of 410 eV and the PAW files C, O and Si_GW. The start is the lowest state of this charge in an earlier search of many sites, shapes and spins, in r²SCAN and HSE06. Its relaxation is in the meta-GGA r²SCAN, as a closed shell. That state's bonds, charges and core levels are used to choose at most three atoms, within 5.5 Å of the defect. On that structure, r²SCAN, the screened hybrid HSE06 and the GGA PBEsol give each one's binding energy as the difference of two total energies (ΔSCF), without and with a whole core hole. Its electron leaves the cell, the valence electrons relax, and the atoms and the other core electrons are held. The hole has no spin, and there is no spin–orbit coupling. Such an energy holds a constant of the PAW file, so only its shift is given, from a reference in the same supercell. Our own code aligns each cell with the perfect one by its far atoms' core levels, and takes out the potential of a charged defect's images, as Kumagai and Oba's point charges (Phys. Rev. B 89, 195205) in the crystal's calculated static permittivity. Bader charges are from critic2, with the smooth valence density summed in the whole density's basins, so they can differ from all-electron ones. The warm-ups start from neutral atoms' density, which in a charged cell draws a harmless warning from VASP's mixer (BRMIX).", "definitions": "A positive shift is to a higher binding energy. It's that between two peaks of one sample, with one Fermi level, in the limit of few defects. A defect that moves the Fermi level also moves all the peaks together, which isn't counted. A charged defect's own potential is counted, with no screening by free carriers or by a nearby defect of the other sign. The initial-state part is from the Kohn–Sham core level in the ground state, and the screening part is the rest, which is negative where the electrons screen the hole better than at the reference. The final state is the one that an SCF with a closed shell reached, and there are no satellites, widths or intensities. Few atoms lie beside a dilute defect, so a shift doesn't show that its peak could be seen. A small v is a vacancy.", "lab_check": "This method missed its lab check, whose mark was a mean miss of 25%. On 36 shifts of a host's atom with one or two known bonds changed, r²SCAN's mean miss was 0.63 eV, or 56% of the measured shifts' mean size (59% in HSE06 and 52% in PBEsol). Of the 34 that were measured at 0.3 eV or more, it gave 33 the right sign and 1 almost no shift, but it gave the smaller shift of Si–H in silicon the wrong sign. All are lines of O, C, Si, Ge or As, so no metal's line was checked, and none was measured at a lone defect in a bulk crystal. They are of the same bond at a surface, at an interface or in a film, where its strain, screening and charge differ. Our shift was too large in 13 of the 14 where our defect was charged (mostly O–H), and too small in 15 of the 22 where it was neutral. On 6 shifts between two forms of a guest, mostly in heavily doped or implanted samples, r²SCAN's mean miss was 2.55 eV (89%), with every sign right. Most of that miss is from two shifts in SiO₂ between forms of opposite charge, which it made about 2.5 times too large.", "known_error": "In our tests in r²SCAN, a cell about twice as large moved 35 shifts at 16 charged defects by a mean 0.02 eV (1.5% of their mean size) and at most 0.08, and 12 shifts at 6 neutral ones by a mean 0.04 eV (6%) and at most 0.15, at a deep defect in silicon. A cutoff of 600 eV with harder PAW files for the light elements moved 20 shifts by a mean 0.01 eV (0.7%). Like atoms' core levels in the perfect cells differ by up to 0.04 eV, and mostly by under 0.01, so a shift of under 0.1 eV means little. Searching 61 defects again, with three times the random moves, found a lower state at 7 of their 183 stable charges (4%).", "lines": [{"line": "C 1s", "atom": "C1", "which": "the defect's own C", "neighbours_in_r²SCAN": "2 O at 1.26 Å and 1 C at 1.52 Å", "Bader_charge_in_r²SCAN_e": 1.71, "against": "the line of C_Si(0) in the same crystal", "no_value": {"r²SCAN": "With the core hole, the electrons didn't pass our tests of convergence."}}, {"line": "C 1s", "atom": "C2", "which": "the defect's own C", "neighbours_in_r²SCAN": "1 O at 1.26 Å, 1 C at 1.52 Å and 1 Si at 2.02 Å", "Bader_charge_in_r²SCAN_e": 0.52, "against": "the line of C_Si(0) in the same crystal", "no_value": {"r²SCAN": "With the core hole, the electrons didn't pass our tests of convergence."}}, {"line": "O 1s", "atom": "O3", "which": "the O whose bonds the defect changes most, or one of several such, which is on or near a site of its own, 1.3 Å from the nearest part of the defect", "neighbours_in_r²SCAN": "1 C at 1.26 Å and 1 Si at 1.81 Å", "Bader_charge_in_r²SCAN_e": -1.26, "against": "the line of O in the perfect crystal", "no_value": {"r²SCAN": "With the core hole, the far atoms feel about half of the usual charge or less, by a rough test of ours. So unless a filled defect level is only polarised, the valence band may have given the defect much of an electron, leaving a hole spread over the cell, whose energy this cell can't give."}}], "structure_in_r²SCAN": {"shape": "One C lies 0.52 Å from a 4-fold site of Si, with 2 O at 1.26 Å and 1 C at 1.52 Å. One C lies between the sites, with 1 O at 1.26 Å, 1 C at 1.52 Å and 1 Si at 2.02 Å. A 2-fold site of O is empty, 1.89 Å from the C and 1.27 Å from the C. Those two atoms are 1.52 Å apart.", "largest_force_eV_per_Å": 0.03, "triplet_above_the_closed_shell_at_this_structure_and_k_point_eV": 2.3, "nearest_and_most_shifted_atoms": {"columns": "atom, x, y and z (Å from the defect's middle), Bader charge (e), and initial-state shift (eV; C 1s, O 1s and Si 2p) from its own site in the perfect crystal, or for one of the defect's own atoms from its reference", "rows": ["C1 -0.600 -0.001 -0.876 +1.71 +1.36", "C2 -0.275 -0.218 0.598 +0.52 +0.01", "O3 -1.314 -0.412 1.279 -1.26 +5.39", "O4 -1.122 1.126 -1.088 -1.30 +4.74", "O5 -0.458 -0.919 -1.728 -1.31 +4.87", "Si6 1.542 -0.338 1.468 +3.15 +2.15", "O7 2.648 -0.400 0.327 -1.61 +1.99", "O8 1.713 0.897 2.465 -1.60 +1.98", "O9 1.319 -1.736 2.201 -1.59 +1.91", "Si10 -2.113 1.956 -2.289 +3.23 +2.33", "Si11 0.486 -2.318 -2.223 +3.22 +2.51", "Si12 -3.095 -0.246 1.553 +3.21 +2.67", "O13 -3.019 0.799 -2.888 -1.61 +1.83", "O14 -1.094 2.565 2.104 -1.61 +1.41", "O15 1.912 0.834 -2.793 -1.62 +1.44", "Si16 4.089 -0.040 -0.381 +3.24 +1.44", "O17 -3.906 0.120 0.228 -1.61 +2.16"]}, "references": {"C_Si(0)": "One C lies on a 4-fold site of Si, with 4 O at 1.39 to 1.40 Å."}, "primitive_cell_Å": ["4.9192 0.0000 0.0000", "-2.4596 4.2602 0.0000", "0.0000 0.0000 5.4160"], "supercell_matrix": [[-2, 1, 0], [-2, -3, 0], [2, 1, 2]], "nearest_image_Å": 13}, "run_times": ["r²SCAN relaxation in VASP, with core levels and a triplet's single point, 2 runs (144 atoms): 675 to 2,264 s each on 16 vCPUs (AMD EPYC).", "r²SCAN relaxation of the perfect cell in VASP, with core levels and Bader charges (144 atoms): 271 s on 16 vCPUs (Intel Xeon).", "r²SCAN single point in VASP, and its Bader charges in critic2, 3 runs (144 atoms): 191 to 343 s each on 16 vCPUs (AMD EPYC).", "r²SCAN single points without a core hole and with each, in VASP, from a semilocal warm-up, 3 runs (144 atoms): 248 to 3,314 s each on 16 vCPUs (AMD EPYC)."]}